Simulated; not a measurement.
{"formula": "In8As7P", "space_group": "F-43m", "property": "point defect", "of": {"defect": "Gd on In's site", "site": ["In", "16e", 0.6228, 0.6228, 0.6228]}, "method": {"name": "r²SCAN+rVV10 supercell at one k-point, searched from several starting structures in PBEsol, corrected for its size, and set against HSE06's band edges, with the 4f electrons of Gd held in the core, as many as Gd³⁺ has, but put in the valence for a final correction to the energy", "program": "VASP 6.6.1, with our DFT code for the band edges and the permittivity, and pydefect 0.10.1 for the correction", "known_error": "This sort of defect wasn't checked systematically, but donors' levels deeper than 0.1 eV were 0.4 eV from measured ones on average, and anion vacancies' 0.6 eV; any level at which the 4f shell of Gd gains or loses an electron is missing, and so is any charge that needs one; formation energies were 0.5 eV off for Schottky and Frenkel pairs, nearly all in halides, and a like calculation of neutral oxygen vacancies was 0.8 eV off. The correction for Gd's 4f electrons hasn't been checked against measurement."}, "notes": ["An electron that might trap itself beside it wasn't sought. Only the nearest neighbours are listed, so longer bonds may be left out."], "caution": "The crystal's structure or ground state is in some doubt; see the notes after the results.", "values": {"host_band_gap_eV": 0.53, "stable_charges": [0], "transition_levels": [], "formation_energy_with_fermi_level_at_valence_band_top_eV": {"0": 1.77}, "formation_energy_with_fermi_level_in_mid_gap_eV": 1.77, "growth_for_these_energies": {"favours_the_defect": "most", "chemical_potentials_from_elements_at_0_K_eV": {"Gd": -2.9, "In": 0.0}, "in_equilibrium_with": ["solid InAs from the Materials Project", "solid GdP from the Materials Project"]}}, "structure": {"cell": {"a": 12.114}, "sites": [["In", "16e", 0.1251, 0.1251, 0.1251], ["In", "16e", 0.6228, 0.6228, 0.6228], ["As", "4a", 0, 0, 0], ["As", "24g", 0.5004, 0.25, 0.25], ["P", "4b", 0.5, 0.5, 0.5]], "relaxed_in": "r²SCAN+rVV10", "starting_structure": "an ordered model of a disordered alloy, made by putting other elements into a structure from the Materials Project or the Crystallography Open Database and relaxing it with the learned potential PET-OMat"}, "ground_state": {"method": "r²SCAN+rVV10", "program": "our DFT code", "energy_above_hull_meV_per_atom": 2, "magnetic_order": "none"}, "notes_on_the_results": {"notes": ["Charges from +2 to −2 were calculated, in a supercell of 64 atoms whose images lie 12.1 Å apart. There, at one mean-value k-point, away from Γ, VASP relaxed 13 defect structures with PBEsol, and then, with r²SCAN+rVV10, the best at each charge that the defect held. A relaxation stops, often at its first step in the second functional, once it is predicted to gain under 4 meV more in the first or 8 meV in the second, and that gain is counted. One that runs out of steps may have up to 50 meV left. The size correction (after Kumagai and Oba) uses a static permittivity of 14.5, from our DFT code's perturbation theory with r²SCAN. That functional gives this crystal a direct gap of only 0.26 eV, so the permittivity is a rough one, from a coarse k-mesh that avoids the points of high symmetry. Of two sites it is on the one that is lowest at a charge of 0, by 0.17 eV in PBEsol. Its other charges were started only there, and on another site its levels may differ.", "Aligned by the mean electrostatic potential, HSE06's valence-band top lies 0.15 eV below r²SCAN+rVV10's, and its conduction-band bottom 0.15 eV above r²SCAN+rVV10's, whose gap is 0.23 eV with the supercell's settings. Unless it is said below, a deep level stays put while those edges move, so its depth changes by that edge's shift.", "The defect is neutral at every Fermi level, with no level in the gap.", "At a charge of 0, it has 1 P at 2.72 Å and 3 As at 2.78 Å, where In had 1 P at 2.58 Å and 3 As at 2.64 Å.", "These energies put the crystal 2 meV per atom above its competing phases of other formulas, which is within the functional's error, so it is taken as level with them, which narrows the chemical potentials' range or fixes them.", "The 4f electrons of Gd are held in the core, so any band edge, level or trapping that they would bring is left out. But the competing phases have those electrons in the valence. So VASP repeated the finished supercell that way at a charge of 0, with the atoms held and seven more unpaired electrons, and likewise the ferromagnetic metal. That moved the formation energy by +0.20 eV at 0, which the energies here include.", "The remaining notes are on the crystal's structure and ground state.", "In r²SCAN+rVV10, a gap as narrow as this crystal's is often half the real one, or less."]}, "run_times": {"this_property": ["Our DFT code, r²SCAN single point, 2 runs (16 atoms): 9 s (3×3×3 k-mesh) and 18 s (5×5×5 k-mesh) on 4 vCPUs (AMD EPYC).", "Our DFT code, r²SCAN single point with band energies (16 atoms, 4×4×4 k-mesh, bands at 32 k-points): 14 s on 16 vCPUs (AMD EPYC).", "Our DFT code, r²SCAN single point with band energies, 3 runs (16 atoms, 4×4×4 k-mesh): from 13 s (bands at 2 k-points) to 17 s (bands at 4 k-points) on 4 vCPUs (AMD EPYC), summing to 45 s.", "Our DFT code, HSE06 single point (16 atoms, 4×4×4 k-mesh): 1.7 min on 16 vCPUs (AMD EPYC).", "Our DFT code, HSE06 single point with band energies (16 atoms, 4×4×4 k-mesh, bands at 2 k-points): 2.8 min on 16 vCPUs (AMD EPYC).", "Our DFT code, r²SCAN DFPT permittivity and Born charges with their ground state (16 atoms, 3×3×3 k-mesh): 91 s on 16 vCPUs (AMD EPYC).", "Our DFT code, r²SCAN DFPT Γ-point phonons with their ground state (16 atoms, 3×3×3 k-mesh): 12 min on 16 vCPUs (AMD EPYC).", "pydefect, finite-size charge corrections, 11 runs: 2 s each on 4 vCPUs (Intel Xeon), summing to 22 s.", "Its runs, timed or not, include those on the perfect crystal, and any on an element, but not those behind its hull of competing phases."]}}